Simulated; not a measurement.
{"formula": "Y3MgPd8", "space_group": "R3m", "property": "relaxed structure and formation energy", "method": {"name": "r²SCAN", "program": "dft", "known_error": "On alloys and other crystals with few anions or none in our tests, it missed measured formation enthalpies by 0.05 eV per atom and volumes by 1.5% on average. Its competing phases and elements may have used any of our builds. Put on one zero, their energies agreed within 0.13 meV per atom in nine of ten, but about one magnetic run in fifty ended in another state."}, "notes": ["A learned potential took the relaxation's first steps, and DFT finished it. No distortion of lower symmetry was looked for, except any that an order of spins or orbitals brings, so the crystal may be unstable against one.", "The hull is built from a list of measured and predicted phases of these elements, in the same method. Most of those were relaxed by a learned potential and then loosely by DFT, which in a few left the potential's cell as it was.", "In our tests the cohesive energies of 22 transition metals missed by 0.4 eV per atom on average, and a compound carries its elements' errors in proportion.", "The states at the Fermi level are averaged over about 0.1 eV.", "A label such as Y1 counts that element's sites, in the structure's order.", "The formation energy is relative to hcp Y (ferromagnetic in r²SCAN, unlike the real metal; the moments lower that metal by about 40 meV per Y atom), hcp Mg and fcc Pd (ferromagnetic in r²SCAN, unlike the real metal; the moments lower that metal by about 10 meV per Pd atom).", "Our list of phases has no other structure of this formula, so none was compared."], "structure": {"cell": {"a": 5.367, "c": 26.353}, "sites": [["Y", "3a", 0, 0, 0], ["Y", "3a", 0, 0, 0.1285], ["Y", "3a", 0, 0, 0.5137], ["Mg", "3a", 0, 0, 0.6361], ["Pd", "3a", 0, 0, 0.318], ["Pd", "3a", 0, 0, 0.8181], ["Pd", "9b", 0.1667, 0.8333, 0.4016], ["Pd", "9b", 0.1677, 0.8323, 0.9015]], "relaxed_in": "r²SCAN", "before_relaxation": {"source": "a guess, made by putting other elements into a known structure and scaling its cell", "space_group": "R3m", "cell": {"a": 5.397, "c": 26.415}, "sites": [["Y", "3a", 0, 0, 0], ["Y", "3a", 0, 0, 0.1277], ["Y", "3a", 0, 0, 0.5115], ["Mg", "3a", 0, 0, 0.6348], ["Pd", "3a", 0, 0, 0.3169], ["Pd", "3a", 0, 0, 0.8171], ["Pd", "9b", 0.1668, 0.8332, 0.4007], ["Pd", "9b", 0.1677, 0.8323, 0.9005]]}}, "values": {"formation_energy_eV_per_atom": -0.759, "energy_above_hull_meV_per_atom": 112, "cohesive_energy_eV_per_atom": 4.67, "band_gap_eV": 0.0, "states_at_fermi_level_per_eV_per_atom": 0.36, "unenhanced_sommerfeld_coefficient_mJ_per_K2_per_mol_of_atoms": 0.85, "density_g_per_cm3": 8.66, "volume_Å3_per_atom": 18.26, "magnetic_order": "none", "dimensions_of_bonding": 3, "is_polar": true, "nearest_neighbours_Å": {"Pd–Pd": 2.67, "Mg–Pd": 3.03, "Y–Pd": 3.03}, "neighbours": {"Y1": "12 Pd (3 at 3.03, 3 at 3.13 and 6 at 3.23 Å), 3 Mg at 3.20 Å and 1 Y at 3.39 Å", "Y2": "12 Pd (6 at 3.12, 3 at 3.16 and 3 at 3.20 Å) and 4 Y at 3.39 Å", "Y3": "12 Pd (6 at 3.04, 3 at 3.19 and 3 at 3.34 Å), 1 Mg at 3.23 Å and 3 Y at 3.39 Å", "Mg": "12 Pd (3 at 3.03, 3 at 3.12 and 6 at 3.23 Å) and 4 Y (3 at 3.20 and 1 at 3.23 Å)", "Pd1": "6 Pd (3 at 2.68 and 3 at 2.69 Å), 3 Mg at 3.12 Å and 3 Y at 3.13 Å [icosahedron]", "Pd2": "6 Pd (3 at 2.68 and 3 at 2.70 Å) and 6 Y (3 at 3.16 and 3 at 3.19 Å) [icosahedron]", "Pd3": "6 Pd (5 at 2.68 and 1 at 2.69 Å), 1 Mg at 3.03 Å and 5 Y (2 at 3.12, 2 at 3.23 and 1 at 3.34 Å) [icosahedron]", "Pd4": "6 Pd (2 at 2.67, 1 at 2.68 and 3 at 2.70 Å), 4 Y (1 at 3.03, 2 at 3.04 and 1 at 3.20 Å) and 2 Mg at 3.23 Å [icosahedron]"}, "lowest_mixture_of_other_formulas": [{"formula": "YPd3", "space_group": "Pm-3m", "share_of_atoms": 0.5, "formation_energy_eV_per_atom": -0.883, "structure_is_from": "the Materials Project"}, {"formula": "Y3Pd5", "space_group": "Cmcm", "share_of_atoms": 0.333, "formation_energy_eV_per_atom": -0.93, "structure_is_from": "Alexandria"}, {"formula": "MgPd", "space_group": "Pm-3m", "share_of_atoms": 0.167, "formation_energy_eV_per_atom": -0.717, "structure_is_from": "the Materials Project"}], "energy_above_that_mixture_meV_per_atom": 112}, "notes_on_the_results": {"notes": ["No lower state came from starting with parallel or opposed spins."]}, "run_times": {"relaxation_and_ground_state": ["The learned potential PET-MAD, first guess at the structure, which DFT may not use (12 atoms): 17 s on 4 vCPUs (AMD EPYC).", "r²SCAN single point, 9 runs (12 atoms): from 21 s (49 k-points, spin-polarised) to 67 s (196 k-points, spin-polarised, light settings) on 4 vCPUs (Intel Xeon), summing to 6.0 min.", "r²SCAN single point, 2 runs (24 atoms, 98 k-points, spin-polarised, light settings): 32 to 37 s each on 16 vCPUs (Intel Xeon).", "r²SCAN relaxation (12 atoms, 196 k-points, 5 steps): 10 s on 16 vCPUs (AMD EPYC).", "r²SCAN single point with band energies (12 atoms, 242 k-points, bands at 98 k-points): 21 s on 16 vCPUs (Intel Xeon).", "Together these used 52 vCPU-minutes."]}}